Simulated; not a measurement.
{"formula": "ZrSn", "space_group": "Pnma", "property": "band gap", "method": {"name": "HSE06, without phonons or spin–orbit coupling, but for the values that name the coupling", "program": "dft", "known_error": "In our tests HSE06 closed several narrow gaps, of up to 0.3 eV, and an optical one of 0.75 eV. A zero can also be false where the real crystal has a lower symmetry."}, "values": {"band_gap_eV": 0.0, "band_gap_with_spin_orbit_eV": 0.0}, "structure": {"cell": {"a": 7.45, "b": 4.302, "c": 5.74}, "sites": [["Zr", "4c", 0.1813, 0.25, 0.1409], ["Sn", "4c", 0.0485, 0.25, 0.6664]], "relaxed_in": "r²SCAN", "starting_structure": "a calculated one from the Alexandria database"}, "ground_state": {"method": "r²SCAN", "program": "dft", "energy_above_hull_meV_per_atom": 88, "band_gap_eV": 0.0, "band_gap_with_spin_orbit_eV": 0.0, "magnetic_order": "none"}, "notes_on_the_results": {"notes": ["The valence and conduction bands overlap, by at least 0.46 eV.", "When HSE06 is made self-consistent with spin–orbit coupling, any gap is still under 0.05 eV."]}, "run_times": {"this_property": ["HSE06 single point with band energies (8 atoms, 108 k-points, bands at 13 k-points): 25 s on 16 vCPUs (Intel Xeon).", "HSE06+SOC single point with band energies (8 atoms, 108 k-points, bands at 2 k-points): 92 s on 32 vCPUs (AMD EPYC).", "Together these used 56 vCPU-minutes."]}}